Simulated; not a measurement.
{"formula": "PtAgAu2", "space_group": "Cmmm", "property": "plasma frequency and Fermi velocity", "method": {"name": "r²SCAN", "program": "The DFT code and BoltzTraP2 26.3.1", "known_error": "In our tests on 28 metals, its plasma frequencies missed the measured ones by 13% in the median and were mostly too high, most of all in the magnets Fe and FeSn, at 1.7 and 2.6 times the measured."}, "notes": ["BoltzTraP2 interpolated the bands from 468 irreducible k-points. The sums over the Fermi surface are at 300 K, without spin–orbit coupling. The plasma frequency is Drude's, unscreened. All electrons are taken to have one mean free path λ, which isn't calculated. Correlations that make electrons heavier are left out."], "values": {"plasma_frequency_eV": 6.42, "rms_fermi_velocity_1e5_m_per_s": 9.38, "resistivity_times_mean_free_path_1e-16_ohm_m2": 11.5, "lowest_plasma_frequency_eV": 5.93, "highest_plasma_frequency_eV": 6.68, "resistivity_times_mean_free_path_along_best_axis_1e-16_ohm_m2": 10.3, "resistivity_times_mean_free_path_along_worst_axis_1e-16_ohm_m2": 13.5}, "structure": {"cell": {"a": 5.871, "b": 7.807, "c": 2.927}, "sites": [["Pt", "2a", 0, 0, 0], ["Ag", "2b", 0.5, 0, 0], ["Au", "4f", 0.25, 0.25, 0.5]], "relaxed_in": "r²SCAN", "starting_structure": "a calculated one from the Alexandria database"}, "ground_state": {"method": "r²SCAN", "program": "dft", "energy_above_hull_meV_per_atom": 5, "magnetic_order": "none"}, "notes_on_the_results": {"notes": ["The plasma frequency is 6.68 eV along b, 6.63 along c and 5.93 along a, with a root mean square of 6.42. On their own k-mesh, these sums have 0.30 states per eV and atom at the Fermi level.", "The resistivity times λ is 10.3 × 10⁻¹⁶ Ω m² along c, 11.2 along b and 13.5 along a, with a harmonic mean of 11.5."]}, "run_times": {"this_property": ["r²SCAN single point with band energies, 3 runs (4 atoms, 704 k-points): from 11 s (bands at 185 k-points) to 15 s (bands at 320 k-points) on 4 vCPUs (AMD EPYC), summing to 38 s.", "BoltzTraP2, band interpolation and Boltzmann transport, 2 runs (4 atoms, 6 bands): 11 s (185 irreducible k-points) and 11 s (468 irreducible k-points) on 4 vCPUs (Intel Xeon).", "Together these used 4.0 vCPU-minutes."]}}